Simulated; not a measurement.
{"formula": "LiZnP3O9", "space_group": "P2_12_12_1", "property": "refractive index and optical absorption", "method": {"name": "r²SCAN by independent particles, moved to HSE06's gap, without excitons, local fields, phonons or spin–orbit coupling", "program": "dft", "known_error": "In our tests on 54 crystals with direct gaps over 1.2 eV, it missed the refractive index measured below the gap by 3% on average, while Abbe numbers were about a quarter too high, and absorption near the edge was often only half the measured."}, "notes": ["The onsets share the error of HSE06's gap. In our tests on 19 crystals other than halides to which it gave over 6 eV, HSE06 missed the measured gap, mostly an edge of absorption, by 0.65 eV on average, and was usually too narrow.", "The remaining notes are on the crystal's structure and ground state.", "The gap in r²SCAN is typically 20 to 30% too narrow, by our tests."], "values": {"refractive_index_at_long_wavelengths": 1.62, "electronic_permittivity": 2.63, "refractive_index_at_589_nm": 1.63, "refractive_index_at_589_nm_by_polarisation": {"along a": 1.63, "along b": 1.63, "along c": 1.64}, "birefringence_at_long_wavelengths": 0.003, "birefringence_at_589_nm": 0.003, "abbe_number": 85, "onset_of_direct_absorption_at_1_per_μm_eV": 8.13, "onset_above_band_gap_eV": 0.76, "onset_of_direct_absorption_at_10_per_μm_eV": 9.02, "direct_absorption_at_589_nm_per_μm": 0, "efficiency_of_an_ideal_solar_cell_0.5_μm_thick_by_direct_absorption_percent": 0.0}, "structure": {"cell": {"a": 8.345, "b": 8.529, "c": 8.642}, "sites": [["Li", "4a", 0.1521, 0.1346, 0.1162], ["Zn", "4a", 0.1291, 0.8567, 0.342], ["P", "4a", 0.0292, 0.3204, 0.8172], ["P", "4a", 0.1849, 0.4789, 0.3113], ["P", "4a", 0.2025, 0.809, 0.9411], ["O", "4a", 0.0403, 0.7724, 0.8475], ["O", "4a", 0.0885, 0.6143, 0.3677], ["O", "4a", 0.1047, 0.8746, 0.5822], ["O", "4a", 0.1182, 0.383, 0.1811], ["O", "4a", 0.1324, 0.1914, 0.8784], ["O", "4a", 0.14, 0.4641, 0.7642], ["O", "4a", 0.1585, 0.8631, 0.0988], ["O", "4a", 0.1886, 0.0923, 0.3446], ["O", "4a", 0.2246, 0.3645, 0.4537]], "relaxed_in": "r²SCAN", "starting_structure": "a measured one from the Crystallography Open Database"}, "ground_state": {"method": "r²SCAN", "program": "dft", "energy_above_hull_meV_per_atom": 0, "magnetic_order": "none"}, "notes_on_the_results": {"notes": ["Every transition is moved up by 1.36 eV, which makes the least direct gap 7.38 eV, as in HSE06. That is also its band gap, to within 0.02 eV.", "The transition across r²SCAN's least direct gap, at Γ, is weak: its Kane energy 2|p|²/m is 0.01 eV, as a mean over polarisations (0.00 along a, 0.00 along b and 0.04 along c). The first transition at that point whose mean Kane energy is 1 eV or more lies 1.54 eV higher.", "Direct absorption that is under 1 per μm, but can still matter in a thick piece, begins at the least direct gap of 7.38 eV.", "Some polarisation reaches 1 per μm at 7.98 eV, and at 8.19 eV all of them do, a spread of 0.21 eV. By axis, it is first reached at 8.19 eV along a, 7.98 eV along b and 8.17 eV along c.", "Up to 14 eV, the mean ε₂, smoothed by 0.1 eV, has a peak of 4.0 at 11.7 eV."]}, "run_times": {"this_property": ["HSE06 single point with band energies (56 atoms, 3×3×3 k-mesh, bands at 8 k-points): 94 s on 32 vCPUs (AMD EPYC).", "r²SCAN single point with independent-particle optics (56 atoms, 36 k-points, 18-point k-mesh for the optics, 320 bands, k·p interpolation between the k-points): 59 s on 16 vCPUs (AMD EPYC).", "r²SCAN single point with independent-particle optics (56 atoms, 36 k-points, 1 k-point for the optics, 102 empty bands): 46 s on 16 vCPUs (AMD EPYC).", "Together these used 78 vCPU-minutes."]}}